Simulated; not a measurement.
{"formula": "SrMoO4", "space_group": "I4_1/a", "property": "an insulator's quasiparticle gap, as photoemission measures it", "method": {"name": "G₀W₀, starting from the crystal as relaxed in r²SCAN", "program": "dft", "settings": {"start": "PBE"}, "as_run": ["G₀W₀ from PBE, by the DFT code, on the structure that r²SCAN relaxed in the DFT code, with the screening's full dependence on frequency and without spin–orbit coupling or phonons."], "by_quantity": ["band gap, least direct gap: G₀W₀ from PBE"], "in_general": "One step of many-body perturbation theory corrects a starting functional's band edges for screened exchange and correlation. Excitons, phonons and spin–orbit coupling, which usually lower absorption edges, are left out. Started from r²SCAN it averaged 0.1 eV above 24 simple solids' measured gaps, and started from HSE06 0.3, scattering by 0.2. From r²SCAN, shallow filled d levels left gaps too narrow, by 1.4 eV in CuCl and 0.5 in ZnO, probably partly because our basis is incomplete. The DFT code calculates the quasiparticle levels. Our own scripts extrapolate them in plane waves and k-points, interpolate the corrections onto the crystal's denser bands, and for heavy atoms may estimate spin–orbit coupling from its effect in r²SCAN.", "caveats": ["One step of GW depends on its start. From PBE it usually leaves gaps too narrow, most with shallow filled d levels, or where it more than doubles PBE's gap."]}, "notes": ["G₀W₀ from PBE, by the DFT code, on the structure that r²SCAN relaxed in the DFT code, with the screening's full dependence on frequency and without spin–orbit coupling or phonons."], "caution": "Some of these results are doubtful; see the notes after them.", "structure": {"origin_choice": 2, "cell": {"a": 5.411, "c": 11.987}, "sites": [["Sr", "4a", 0, 0.25, 0.125], ["Mo", "4b", 0, 0.25, 0.625], ["O", "16f", 0.138, 0.0137, 0.7065]], "relaxed_in": "r²SCAN", "starting_structure": "a measured one from the Crystallography Open Database"}, "values": {"band_gap_by_G₀W₀_from_PBE_in_eV": 6.11, "least_direct_gap_by_G₀W₀_from_PBE_in_eV": 6.11, "excess_of_the_least_direct_gap_over_the_band_gap_by_G₀W₀_from_PBE_in_eV": 0}, "notes_on_the_results": {"notes": ["Band gap by G₀W₀: 6.11 eV, direct, at Γ. Other k-points, in another valley or along a flat band, lie so near an edge in energy that whether the gap is direct is too close to tell. Taken at face value, the valence band is 0.03 eV lower at a point near k = (0, 0, 0.5) than at Γ, and the conduction band is 0.04 eV higher at a point near k = (0, 0, 0.5) than at Γ. Here k is in the reciprocal axes of the conventional cell.", "In PBE, G₀W₀'s two edge states lie 3.78 eV apart. With bare exact exchange in place of PBE's exchange and correlation they would lie 14.6 eV apart, so screening takes back 8.5 eV. The quasiparticles' weights Z are 0.75 at the top and 0.79 at the bottom.", "Convergence: 32 k-points, with the screening and the empty bands cut off at 100 eV, give an unconverged 6.00 eV. Extrapolating the mesh, from 16 and 32 points, changes that by 0.00 eV. Extrapolating the basis, by runs with harder PAW files and cutoffs of up to 260 eV on a coarser mesh, and by a remainder that is fitted to higher cutoffs in small cells, changes it by +0.11 eV. The numerical error is about ±0.06 eV, mostly from the basis.", "Spin–orbit coupling changes r²SCAN's gap by under 0.02 eV."], "on_the_method": {"caveats": ["The numerical error is about ±0.06 eV, mostly from the basis."], "uncertainty_of_the_calculation": {"band gap": "0.06 eV"}}}, "run_times": {"this_calculation": ["G₀W₀@PBE quasiparticle energies with their ground state, 5 runs (12 atoms): from 20 s (4 k-points, 446 bands, 100 eV screening cutoff) to 3.1 min (32 k-points, 446 bands, 100 eV screening cutoff) on 4 vCPUs (AMD EPYC), summing to 6.7 min.", "G₀W₀@PBE quasiparticle energies with their ground state (12 atoms, 4 k-points, 1,718 bands, 260 eV screening cutoff): 2.4 min on 16 vCPUs (AMD EPYC).", "r²SCAN single point with band energies (12 atoms, 75 k-points, bands at 5 k-points): 3 s on 4 vCPUs (Intel Xeon).", "r²SCAN+SOC single point with band energies (12 atoms, 75 k-points, with a search for the band edges over many further k-points): 2.0 min on 4 vCPUs (Intel Xeon 6975P-C).", "Together these used 73 vCPU-minutes."]}}